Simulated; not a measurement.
{"formula": "Mn2O(PO4)", "space_group": "Pnma", "property": "Bader charges", "method": {"name": "r²SCAN+U (U = 1.7 eV on Mn), with Bader's analysis of the density", "program": "our DFT code", "known_error": "In our tests on over 100 crystals, our DFT code's and VASP's mean charges of an element differed by 0.01 e in the median, and by about 0.3 e at most, in perchlorates, where our DFT code's match a calculation with all the electrons."}, "notes": ["Sites are numbered by element in the order of the structure's list, and are given only where an element's atoms differ by 0.05 e or more.", "A Bader charge is not an oxidation state: in a salt it's usually smaller, and in an alloy it also counts how the atoms share the space.", "Our own script averages the atoms' charges, and gives any maximum of the density on a bond between two like atoms of a non-metal or metalloid to those atoms.", "The remaining notes are on the crystal's structure and ground state.", "In our tests on oxides, the gap in r²SCAN with a U missed measured ones by 0.5 eV on average, and was about as often too wide as too narrow.", "r²SCAN+U can choose the wrong magnetic order, or give one to a crystal that really has none."], "structure": {"cell": {"a": 8.109, "b": 6.143, "c": 7.717}, "sites": [["Mn", "4a", 0, 0, 0], ["Mn", "4c", 0.1496, 0.25, 0.3796], ["P", "4c", 0.3184, 0.25, 0.8312], ["O", "4c", 0.048, 0.25, 0.1376], ["O", "4c", 0.3628, 0.25, 0.6358], ["O", "4c", 0.4733, 0.25, 0.9387], ["O", "8d", 0.2145, 0.0428, 0.865]], "relaxed_in": "r²SCAN+U (U = 1.7 eV on Mn)", "starting_structure": "a calculated one from the Materials Project"}, "values": {"mean_charges_e": {"Mn": 1.74, "P": 3.89, "O": -1.47}, "charges_of_unlike_sites_e": {"Mn1": 1.87, "Mn2": 1.6, "O1": -1.21, "O2": -1.54, "O3": -1.57, "O4": -1.52}, "mean_basin_volumes_Å3": {"Mn": 9.8, "P": 2.7, "O": 14.7}}, "ground_state": {"method": "r²SCAN+U", "program": "our DFT code", "energy_above_hull_meV_per_atom": 4, "magnetic_order": "antiferromagnetic"}, "run_times": {"this_property": ["Our DFT code, r²SCAN+U single point with Bader charges (64 atoms, 60 k-points, spin-polarised): 5.2 min on 16 vCPUs (AMD EPYC)."]}}